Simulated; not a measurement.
{"formula": "Sr3CaRe2N6", "space_group": "P-3m1", "property": "effective masses", "method": {"name": "r²SCAN without spin–orbit coupling or phonons, as the bare bands' conductivity masses, averaged over each edge's carriers at 300 K", "program": "The DFT code and BoltzTraP2 26.3.1", "known_error": "In our tests against HSE06 with spin–orbit coupling, r²SCAN's mean masses were 8% off for the electrons of 12 semiconductors and 13% off for the holes of nine, which were mostly too light."}, "notes": ["A carrier's mass is the harmonic mean over directions.", "The distance to the next band is the least at one k-point, among the states within 0.1 eV of the edge.", "Spin–orbit coupling on its heavy atoms can change the masses markedly.", "The remaining notes are on the crystal's structure and ground state.", "The gap in r²SCAN is typically 20 to 30% too narrow, by our tests."], "caution": "Some of these results are doubtful; see the notes after them.", "structure": {"cell": {"a": 6.176, "c": 6.874}, "sites": [["Sr", "1a", 0, 0, 0], ["Sr", "2d", "1/3", "2/3", 0.2826], ["Ca", "1b", 0, 0, 0.5], ["Re", "2d", "1/3", "2/3", 0.7695], ["N", "6i", 0.1693, 0.8307, 0.7287]], "relaxed_in": "r²SCAN", "starting_structure": "a calculated one from the Alexandria database"}, "values": {"electron_mass_mₑ": 1.5, "electron_masses_by_direction_mₑ": {"in the ab plane": 1.5, "along c": 1.6}, "electron_density_of_states_mass_mₑ": 3.1, "effective_density_of_conduction_states_at_300_K_per_cm3": 1.4e+20, "conduction_bottom_at": "K", "distance_to_the_next_conduction_band_eV": 0.0, "hole_mass_mₑ": 1.8, "hole_masses_by_direction_mₑ": {"in the ab plane": 1.9, "along c": 1.8}, "hole_density_of_states_mass_mₑ": 1.7, "effective_density_of_valence_states_at_300_K_per_cm3": 5.7e+19, "valence_top_at": "A", "distance_to_the_next_valence_band_eV": 0.34}, "ground_state": {"method": "r²SCAN", "program": "dft", "energy_above_hull_meV_per_atom": 0, "magnetic_order": "none"}, "notes_on_the_results": {"notes": ["HSE06 puts the conduction bottom at A, so the electrons' masses may differ from these.", "With spin–orbit coupling the conduction bottom is at A, so the electrons' masses may differ from these."]}, "run_times": {"this_property": ["r²SCAN single point with band energies (12 atoms, 4×4×4 k-mesh, bands at 38 k-points): 7 s on 4 vCPUs (AMD EPYC).", "r²SCAN single point with band energies, 4 runs (12 atoms, 4×4×4 k-mesh): from 6 s (bands at 143 k-points) to 10 s (bands at 217 k-points) on 16 vCPUs, summing to 31 s.", "BoltzTraP2, band interpolation and Boltzmann transport (12 atoms, 4 bands, 370 irreducible k-points): 3 s on 4 vCPUs (AMD EPYC).", "Together these used 8.9 vCPU-minutes."]}}